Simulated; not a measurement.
{"formula": "GeTe", "space_group": "R3m", "property": "large polarons", "method": {"name": "r²SCAN+rVV10, by Fröhlich's model and Feynman's solution of it, from the band masses, the Born charges and the vibrations at Γ, with the response to a field in r²SCAN", "program": "dft", "known_error": "In our tests on six simple semiconductors and halides, the electrons' coupling lay within 20% of the value that follows from measurements in five (listed by Devreese, arXiv:cond-mat/0004497) and was half of it in CuCl (whose measured phonon we took from memory), and holes, edges of d or f bands and compounds of Pb, Bi or Po weren't tested."}, "notes": ["Spin–orbit coupling is left out. Where the edge is made of the p, d or f levels of Te, it can change a mass severalfold, and the other values change with the mass.", "Masses are in electron masses, at the polar phonons' energy from each band edge, and α is the Fröhlich coupling. The model leaves out short-range forces, which can trap a carrier whatever its α.", "Here k is in the reciprocal vectors of the cell that is given.", "The remaining notes are on the crystal's structure and ground state.", "A real form can lie above another if it is made at high pressure or temperature. DFT can also misrank two forms, as r²SCAN puts rutile above anatase, and hcp Co above bcc.", "Without spin–orbit coupling, a narrow gap in r²SCAN+rVV10 of a compound of Sb, Te, Hg or Tl can be too wide as well as too narrow."], "caution": "Some of these results are doubtful; see the notes after them.", "structure": {"cell": {"a": 4.172, "c": 10.811}, "sites": [["Ge", "3a", 0, 0, 0], ["Te", "3a", 0, 0, 0.4677]], "relaxed_in": "r²SCAN+rVV10", "starting_structure": "a calculated one from the Materials Project"}, "values": {"electron_frohlich_coupling": 0.18, "electron_polaron_binding_meV": 3.4, "electron_polaron_mass_m_e": 0.16, "hole_frohlich_coupling": 0.163, "hole_polaron_binding_meV": 3.0, "hole_polaron_mass_m_e": 0.16, "mean_longitudinal_polar_phonon_meV": 19}, "ground_state": {"method": "r²SCAN+rVV10", "program": "dft", "energy_above_hull_meV_per_atom": 24, "magnetic_order": "none"}, "notes_on_the_results": {"notes": ["ε∞ is 37.41 and ε₀ is 82.5, and 1/ε∞ − 1/ε₀, as a mean over directions, is 0.0139. The longitudinal polar modes that screen most lie between 16 and 21 meV.", "Electrons, at the zone-boundary point k = (0.5, 0, 0.5): the conductivity mass is 0.15, and α uses ⟨√m⟩² = 0.22. Summed over the polar modes, α is 0.18, and with a mean phonon of 19 meV the length √(ħ/2mω) is 30.4 Å. The polaron is bound by 3.4 meV, and its mass is 0.16. With the band's anisotropy, the coupling is taken to add to the polaron's mass as α = 0.26 would in a round band. By direction and band, the masses run from about 0.056 to 1.1 or more, so one mass stands for them only roughly.", "Holes, at a point near k = (0.17, 0, 0.76): the conductivity mass is 0.16, and α uses ⟨√m⟩² = 0.19. Summed over the polar modes, α is 0.16, and with a mean phonon of 19 meV the length √(ħ/2mω) is 32.7 Å. The polaron is bound by 3.0 meV, and its mass is 0.16. With the band's anisotropy, the coupling is taken to add to the polaron's mass as α = 0.20 would in a round band. By direction and band, the masses run from about 0.099 to 0.97 or more, so one mass stands for them only roughly.", "With so narrow a calculated gap, ε∞ and a light band's mass can be far off, and the polarons' values with them.", "The remaining notes are on the crystal's structure and ground state.", "The crystal lies 24 meV per atom above another structure of this formula, one from Alexandria in space group R-3m, whose strongest bonds, judged by their lengths, form layers."]}, "run_times": {"this_property": ["r²SCAN+rVV10 finite-difference Γ-point phonons with their ground state (2 atoms, 9×9×9 k-mesh): 20 s on 16 vCPUs (AMD EPYC).", "r²SCAN DFPT permittivity and Born charges with their ground state (2 atoms, 9×9×9 k-mesh, 12×12×12 k-mesh for the field's response in a reduced basis): 2.2 min on 4 vCPUs (AMD EPYC).", "r²SCAN+rVV10 single point with band energies, 6 runs (2 atoms, 432 k-points): from 5 s (bands at 98 k-points) to 6 s (bands at 197 k-points) on 4 vCPUs (AMD EPYC), summing to 31 s.", "Together these used 16 vCPU-minutes."]}}